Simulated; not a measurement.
{"formula": "Ra2YbTaO6", "space_group": "Fm-3m", "property": "refractive index and optical absorption", "method": {"name": "r²SCAN by independent particles, moved to HSE06's gap, without excitons, local fields, phonons or spin–orbit coupling", "program": "dft", "known_error": "We have no test on compounds of ytterbium, and in our tests on 54 other crystals with direct gaps over 1.2 eV, it missed the refractive index measured below the gap by 3% on average."}, "notes": ["Spin–orbit coupling, which is left out, splits a partly filled f shell, and may change the gap and this spectrum markedly.", "The onsets share the error of HSE06's gap. We have no test on such magnets, and in our tests on 44 magnetic insulators of 3d metals HSE06 missed the measured gap by 0.7 eV on average.", "Coordinates of k are in the reciprocal axes of the conventional cell.", "The remaining notes are on the crystal's structure and ground state.", "Nearly all the compounds of Ra from which the hull is built are copies of like elements' compounds, so a missing competing phase is likelier than usual.", "r²SCAN binds trivalent Yb too weakly, by about 0.6 eV for each Yb atom beyond its usual error, and divalent YbCl₂ by 0.4, in our tests against measurement. It also puts Yb's filled 4f levels too high, which narrows the gap of a compound of divalent Yb or closes it.", "Beside the open 4f shell of trivalent Ce, Eu or Yb, the gap in r²SCAN usually opens at the 4f levels, and was 4 to 8 times too narrow in our tests on five oxides.", "With spin–orbit coupling a gap in r²SCAN is usually too narrow, so it needn't be nearer the real one than the gap without.", "r²SCAN can choose the wrong magnetic order, or give one to a crystal that really has none."], "caution": "Some of these results are doubtful; see the notes after them.", "values": {"refractive_index_at_long_wavelengths": 1.9, "electronic_permittivity": 3.61, "refractive_index_at_589_nm": 1.92, "abbe_number": 62, "onset_of_direct_absorption_at_1_per_μm_eV": 4.76, "onset_above_band_gap_eV": 0.11, "onset_of_direct_absorption_at_10_per_μm_eV": 4.87, "direct_absorption_at_589_nm_per_μm": 0, "efficiency_of_an_ideal_solar_cell_0.5_μm_thick_by_direct_absorption_percent": 0.0}, "structure": {"cell": {"a": 8.484}, "sites": [["Ra", "8c", 0.25, 0.25, 0.25], ["Yb", "4a", 0, 0, 0], ["Ta", "4b", 0.5, 0.5, 0.5], ["O", "24e", 0.2635, 0, 0]], "relaxed_in": "r²SCAN", "starting_structure": "a guess, made by putting other elements into another crystal's structure, with its cell estimated from like compounds, by learned potentials and a fit to DFT's volumes"}, "ground_state": {"method": "r²SCAN", "program": "dft", "energy_above_hull_meV_per_atom": 0, "magnetic_order": "ferromagnetic", "kind_of_order_is_decided_in_this_method": false}, "notes_on_the_results": {"notes": ["The shift to HSE06's gap, of 3.77 eV, is probably set by d or f levels. It would then be false for the other transitions, and this spectrum far from the real one.", "Every transition is moved up by 3.77 eV, which makes the least direct gap 4.76 eV, as in HSE06. The band gap in HSE06 is 4.65 eV, and without phonons nothing is absorbed between the two.", "The transition across r²SCAN's least direct gap, at a point near k = (0.26, 0.04, 0.04), is forbidden or nearly so: its Kane energy 2|p|²/m is under 0.01 eV. No transition at that point up to 3.0 eV higher has a mean Kane energy of 1 eV.", "The polarisations' onsets lie close together: their spread, from where one reaches 1 per μm to where all do, is 0.03 eV.", "Up to 12 eV, the mean ε₂, smoothed by 0.1 eV, has 5 peaks, of which the lowest in energy and the most prominent are 0.54 at 4.9 eV, 0.37 at 7.1 eV, 5.7 at 9.7 eV and 5.3 at 11.4 eV.", "The shift exceeds the gap that it corrects, so the strength of the absorption near the edge is uncertain. Where that absorption is strong, the index is uncertain too, even at long wavelengths. In a magnet one shift for all transitions is crude, and those within an ion's own shell, which colour many such crystals, are missing. Its magnetic order, with its orbitals, has less symmetry than the given structure, and so adds to any difference between polarisations. Domains, or warmth, would average that part out. r²SCAN misplaces the f levels of Yb, so the transitions from or to them are unreliable.", "The order of its spins splits polarisations that the given structure makes alike, so the spread of the onsets is unsure, and the birefringence may owe something to that order.", "The remaining notes are on the crystal's structure and ground state.", "The magnetic order is undecided, since the lowest states are too close to rank with confidence."]}, "run_times": {"this_property": ["HSE06 single point with band energies (10 atoms, 4×4×4 k-mesh, bands at 3 k-points, spin-polarised): 3.3 min on 16 vCPUs (Intel Xeon).", "r²SCAN single point with independent-particle optics, 2 runs (10 atoms, 7×7×7 k-mesh, spin-polarised): 2.2 min (1 k-point for the optics, 34 empty bands) and 14 min (53 empty bands, k·p interpolation between the k-points) on 4 vCPUs (Intel Xeon).", "Together these used 1.9 vCPU-hours."]}}